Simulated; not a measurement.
{"formula": "Ni3Sb4O6F6", "space_group": "I-43m", "property": "electronic permittivity and Born charges", "method": {"name": "HSE06 perturbation theory, with the ions held, on the structure from r²SCAN+U (U = 2.4 eV on Ni), in its magnetic order", "program": "dft", "known_error": "In our tests of HSE06 on 15 magnetic insulators, beside four in which it gave no value or didn't finish, the electronic permittivity was typically 6% from the measured one, and no crystal's mean error was much over 10%, except in two compounds of Eu, whose values were 20 and 51% too high."}, "notes": ["The indices and the reflectance, at normal incidence, hold well below the gap and above the vibrations, and the polarisability is by Clausius and Mossotti's relation.", "Tensors have x along a and y in the plane of a and b, and a Born tensor is that of the atom at its site's listed position, with a row for each direction of the field.", "The structure's stability wasn't tested in HSE06.", "The values leave out spin–orbit coupling.", "The remaining notes are on the crystal's structure and ground state.", "In our tests on oxides of divalent Mn or Ni, the gap in r²SCAN with a U was mostly too narrow, by up to 1.8 eV.", "r²SCAN+U can choose the wrong magnetic order, or give one to a crystal that really has none."], "caution": "Some of these results are doubtful; see the notes after them.", "values": {"electronic_permittivity": 3.46, "refractive_index": 1.86, "principal_refractive_indices": [1.859, 1.859, 1.859], "birefringence": 0.0, "reflectance_below_the_gap": 0.09, "electronic_polarisability_Å3_per_formula_unit": 28.6, "electronic_permittivity_tensor": [[3.46, 0, 0], [0, 3.46, 0], [0, 0, 3.46]], "born_charges_e": [{"site": "Ni", "mean": 2.29, "tensor": [[2.66, 0, 0], [0, 2.11, 0], [0, 0, 2.11]]}, {"site": "Sb", "mean": 3.31, "tensor": [[3.31, -0.17, -0.17], [-0.17, 3.31, -0.17], [-0.17, -0.17, 3.31]]}, {"site": "O", "mean": -1.94, "tensor": [[-1.76, 0, 0], [0, -2.03, -1.15], [0, -1.15, -2.03]]}, {"site": "F", "mean": -1.41, "tensor": [[-1.81, 0, 0], [0, -1.21, 0.13], [0, -0.13, -1.21]]}]}, "structure": {"cell": {"a": 8.103}, "sites": [["Ni", "6b", 0, 0.5, 0.5], ["Sb", "8c", 0.1622, 0.1622, 0.1622], ["O", "12e", 0.251, 0, 0], ["F", "12d", 0.25, 0.5, 0]], "relaxed_in": "r²SCAN+U (U = 2.4 eV on Ni)", "starting_structure": "a measured one from the Crystallography Open Database"}, "ground_state": {"method": "r²SCAN+U", "program": "dft", "energy_above_hull_meV_per_atom": 0, "magnetic_order": "antiferromagnetic"}, "notes_on_the_results": {"notes": ["The field's k-mesh was a little too coarse. So HSE06's response is corrected by half of the change that PBEsol+U shows from that mesh to a converged one, since HSE06's electronic permittivity changed by about that share in our tests. Uncorrected, the mean electronic permittivity is 3.40."]}, "run_times": {"this_property": ["HSE06 single point (38 atoms, 4 k-points, spin-polarised): 2.4 min on 16 vCPUs (AMD EPYC).", "HSE06 DFPT permittivity and Born charges with their ground state (38 atoms, 4 k-points, spin-polarised): 9.7 min on 32 vCPUs (AMD EPYC).", "PBEsol+U single point (38 atoms, 3×3×3 k-mesh, spin-polarised): 36 s on 4 vCPUs (AMD EPYC).", "PBEsol+U single point (38 atoms, 5×5×5 k-mesh, spin-polarised): 26 s on 16 vCPUs (AMD EPYC).", "PBEsol+U single point with band energies, 2 runs (38 atoms, 5×5×5 k-mesh, spin-polarised): 52 s (bands at 15 k-points) and 65 s (bands at 26 k-points) on 16 vCPUs (AMD EPYC).", "PBEsol+U DFPT permittivity and Born charges with their ground state, 2 runs (38 atoms, spin-polarised): 65 s (4 k-points) and 5.1 min (3×3×3 k-mesh, 4×4×4 k-mesh for the field's response in a reduced basis) on 16 vCPUs (AMD EPYC).", "Together these used 8.2 vCPU-hours."]}}